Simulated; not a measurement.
{"step": "Ta(cyclo[CCHCHCHCH])(Cp)* → Ta(Cp)* + cyclo[CCHCHCHCH]*", "abbreviations": {"Cp": "cyclopentadienyl, C5H5"}, "face": "ε-TaN(10-11)", "about": "Part of a network of reactions for the thermal atomic layer deposition of TaN on itself. The slab was cut from the crystal at rev-vdW-DF2's lattice (a = 5.210, c = 2.913 Å), and is 9.2 Å thick, with its lowest 58% of atoms held and N outermost. In rev-vdW-DF2 it had the lowest surface energy of 12 endings with the film's own formula, of 4 low-index faces that aren't polar, each in its smallest cell. In rev-vdW-DF2's tests of this slab with Cl, CO and an adatom, a finer k-mesh than the energies' moved an energy of adsorption by up to 0.02 eV (0.7%), a wider cell (where the site was the same) by 0.006 eV (0.3%), and more held layers by 0.03 eV (1.1%), where the percentages are of those energies' mean size. Vibrations are taken on a rigid slab, so by the reduced mass the stretch of a bond to one of its N, other than H's, can be a quarter or more too low. The film is taken to be this form of the crystal, though it may grow in another, or be amorphous.", "method": "Plane-wave PAW DFT in our DFT code. rev-vdW-DF2 made the structures and vibrations, from starts that learned potentials proposed, and r²SCAN+rVV10, optB88-vdW and RPBE are single points on those structures. optB88-vdW is close kin to rev-vdW-DF2, so their agreement shows little, and RPBE has no dispersion, so it binds large fragments too weakly. A star marks what is adsorbed. Each fragment is alone in its cell on a clean face, where a film that grows is crowded and rough. Energies are electronic, with no zero-point energy unless they say so. The slab is Ta84N84, with its lowest 98 atoms held, in a cell of 1.96 nm² by 27.5 Å, with a dipole correction. Its k-mesh is 2×2 shifted for structures and 2×2 shifted for energies, which are extrapolated from a Gaussian smearing of 0.2 eV. Each energy had a search for lower electronic states. rev-vdW-DF2's also tested for a magnet, and the other methods have spin only where it found one. Wavenumbers are with the slab held still, so by the reduced mass the stretch of a bond to one of its atoms is too low, by up to about half where that atom is much the lighter. Reactants and products are each at their lowest found, and apart, from runs that aren't among those timed here. Atoms count as bonded within 1.22 times the sum of their covalent radii plus 0.1 Å, and hollows of different stacking aren't told apart.", "search": "The learned potential PET-MAD began 32 scans, and refined the lowest, which it also tried at 24 other places. Another learned potential climbed from 32 copies of the lowest tops. DFT tried 3 of the lowest paths, and a lower one may exist. Moves between sites and conformers are taken to be faster than the step. One calculator jumped between all these structures, which is the likely cause of any warning on its trajectory's energy.", "known_errors": ["Against 15 barriers of small molecules on Ru, Rh, Ir and NiAl, derived from measurements (three are those of functionals that match molecular beams, one of them RPBE), the mean absolute error was 0.41 eV (46% of the mean size) in rev-vdW-DF2, 0.50 (55%) in r²SCAN+rVV10, 0.35 (39%) in optB88-vdW and 0.16 (18%) in RPBE. On average rev-vdW-DF2 put the 7 from the gas 0.56 eV (77%) too low, the 5 splittings on the surface 0.29 eV (31%) too low and the 3 recombinations 0.28 eV (22%) too high. In rev-vdW-DF2, 29 differences between them of over 0.2 eV (0.87 on average) were 58% off, and 86% had the right sign. So rev-vdW-DF2 missed our pass mark (0.2 eV and 25%, with differences under 50% off and 85% right in sign). RPBE met it. Trends between faces are barely tested. No measured case had a halogen, a precursor or a large ligand, or was on Mo or a silicide.", "In all 26 whole reactions that were checked against tabulated enthalpies (of metal halides, carbonyls and RuO₄), all four methods put the way from the gaseous precursor to the film too far uphill, by a mean 1.6 to 1.9 eV a molecule (47% to 57% of the mean size). Their spread doesn't show this error, and how it's shared among the steps is unknown.", "A random 162 steps were searched again on PET-MAD alone, about three times as hard and from another seed. In rev-vdW-DF2 its top was over 0.1 eV lower (about 14% of a typical barrier) in 24, and that much higher in 11. Only 10 of the lower ones were converged saddles that lead to the products, and those were at most 0.5 eV lower.", "As a test of the program alone, VASP made r²SCAN+rVV10 single points on the same structures for 1099 steps of smaller fragments without spin. Its barriers differed from our DFT code's by a mean 0.004 eV (0.6% of their mean size), and by at most 0.03."], "outcome": "The top is a saddle that was converged on DFT's forces, with a negative curvature along its mode. DFT relaxations from its two sides gave the structures before and after it. Those could stop at 0.05 eV/Å, so either may be a shelf and no true minimum.", "top_above_the_reactants_eV": {"rev-vdW-DF2": 1.69, "r²SCAN+rVV10": 1.82, "optB88-vdW": 1.57, "RPBE": 1.31, "range": "0.51 eV, 32% of their mean size (0.25 eV without RPBE)"}, "reaction_energy_eV": {"rev-vdW-DF2": 0.24, "r²SCAN+rVV10": 0.24, "optB88-vdW": 0.18, "RPBE": -0.1, "range": "0.34 eV, 179% of their mean size (0.06 eV without RPBE)", "signs": "differ, but only by RPBE's"}, "rates": {"about": "By transition-state theory, at kT/h over the highest in free energy of the top and the two sides, with no tunnelling, diffusion or count of equivalent paths. Where two fragments meet, a constant is per site, and is to be multiplied by both coverages. The adsorbate's atoms vibrate harmonically on a rigid slab, with imaginary modes and those under 50 cm⁻¹ raised to that, which understates the entropy of what is loosely bound.", "°C": [200, 300, 400], "forward": {"rev-vdW-DF2_zero_point_change_to_the_top_eV": -0.02, "rev-vdW-DF2_prefactor_over_the_top_at_300_°C_per_s": "3.1e+13", "log10_rate_constant_per_s": {"rev-vdW-DF2": [-4.4, -1.2, 1.1], "r²SCAN+rVV10": [-5.8, -2.3, 0.1], "optB88-vdW": [-3.1, -0.2, 1.9], "RPBE": [-0.4, 2.1, 3.9], "range": [5.4, 4.4, 3.8], "range_without_RPBE": [2.7, 2.1, 1.8]}}, "backward": {"rev-vdW-DF2_zero_point_change_to_the_top_eV": -0.1, "rev-vdW-DF2_prefactor_over_the_top_at_300_°C_per_s": "2.2e+13", "log10_rate_constant_per_s": {"rev-vdW-DF2": [-1.1, 1.5, 3.3], "r²SCAN+rVV10": [-2.6, 0.3, 2.3], "optB88-vdW": [-0.6, 1.9, 3.7], "RPBE": [-0.7, 1.8, 3.6], "range": [2.0, 1.6, 1.4], "range_without_RPBE": [2.0, 1.6, 1.4]}}}, "in_rev-vdW-DF2": {"apart": {"Ta(cyclo[CCHCHCHCH])(Cp)*": "Ta to 2 N and 4 Ta; C to 1 Ta (×4); C to 2 Ta; C to 3 Ta; H to 1 Ta", "Ta(Cp)*": "Ta to 2 N and 4 Ta; C to 1 Ta", "cyclo[CCHCHCHCH]*": "C to 2 Ta (×2); C to 1 Ta (×3)"}, "along_the_path": {"before": {"eV_against_the_top_on_the_structures_mesh": -0.12, "parting_Ta1–C13_Å": 2.49, "bonded": "Ta to 2 N and 4 Ta; C to 1 Ta (×2); C to 3 Ta"}, "top": {"eV_against_the_top_on_the_structures_mesh": 0.0, "parting_Ta1–C13_Å": 2.79, "bonded": "Ta to 2 N and 4 Ta; C to 1 Ta (×2); H to 1 Ta; C to 3 Ta"}, "after": {"eV_against_the_top_on_the_structures_mesh": -0.28, "parting_Ta1–C13_Å": 3.58, "bonded": "Ta to 2 N and 4 Ta; C to 1 Ta (×2); C to 2 Ta"}}, "at_the_top": {"bonds_to_the_slab_Å": {"Ta1–N(s)": [2.06, 2.1], "Ta1–Ta(s)": [2.89, 2.94, 3.08, 3.45], "C8–Ta(s)": [2.52], "H9–Ta(s)": [2.27], "C12–Ta(s)": [2.46, 2.53, 2.66], "C19–Ta(s)": [2.28]}, "own_bonds_Å": {"Ta1–C2": 2.44, "Ta1–C4": 2.41, "C2–C4": 1.43, "Ta1–C6": 2.32, "C4–C6": 1.42, "Ta1–C8": 2.31, "C6–C8": 1.46, "Ta1–C10": 2.46, "C2–C10": 1.41, "C8–C10": 1.45, "Ta1–C13": 2.79, "C12–C13": 1.46, "C13–C15": 1.42, "C15–C17": 1.38, "C12–C19": 1.49, "C17–C19": 1.43}, "bader_charge_e": -0.23, "bader_charges_e": {"Ta1": 1.46, "C2": -0.15, "C4": -0.15, "C6": -0.17, "C8": -0.34, "C10": -0.15, "C12": -0.64, "C13": -0.15, "C15": -0.04, "C17": -0.03, "C19": -0.35}, "work_function_eV": {"clean": 4.27, "with_it": 3.88}, "d_band_centre_of_the_bonded_atoms_when_clean_eV": 0.92, "largest_move_of_a_slab_atom_Å": 0.14, "wavenumbers_cm-1": "77i 45 65 83 107 129 142 143 154 165 230 249 284 311 326 541 570 572 590 596 674 743 756 760 797 797 813 819 821 858 878 885 912 950 996 1027 1031 1047 1056 1083 1089 1108 1208 1238 1286 1288 1350 1378 1383 1404 1447 2864 2976 3089 3108 3125 3137 3141 3152 3156", "structure_Å": "Ta1 0.00 0.00 1.06; C2 -0.34 1.02 3.24; H3 -1.34 1.12 3.66; C4 0.54 -0.10 3.41; H5 0.32 -0.99 4.00; C6 1.70 0.12 2.63; H7 2.59 -0.50 2.58; C8 1.56 1.43 1.99; H9 2.45 1.99 1.64; C10 0.32 2.00 2.46; H11 -0.06 2.98 2.19; C12 -2.81 -1.74 0.86; C13 -1.91 -1.79 2.01; H14 -0.97 -2.33 2.04; C15 -2.58 -1.35 3.19; H16 -2.14 -1.32 4.19; C17 -3.86 -0.96 2.86; H18 -4.64 -0.61 3.54; C19 -4.06 -1.16 1.46; H20 -5.06 -1.45 1.11; Ta(s) -1.40 -1.00 -1.26; Ta(s) 1.91 -1.47 -0.86; Ta(s) -1.77 2.25 -0.86; N(s) -0.30 0.84 -0.84; Ta(s) 1.68 1.85 -0.49; N(s) 0.10 -1.82 0.08; Ta(s) -3.74 -3.33 -0.76; Ta(s) -4.01 0.04 -0.48"}}, "notes": ["Whatever has over nine atoms other than H is in a wider cell than the rest. Each energy is taken against its own cell's clean slab."], "doubts": ["Some of these results are doubtful; see the notes after them."], "notes_on_the_results": {"doubts": ["Ta(cyclo[CCHCHCHCH])(Cp)* has a ring that lies on the slab, and holds its Ta by only one carbon, so it's well on the way to splitting."]}, "run_times": ["a search for a fragment's poses with the learned potential PET-MAD (188 atoms): 2,702 s on 16 vCPUs (Intel Xeon).", "a search for a step's saddles with the learned potential PET-MAD (188 atoms): 4,091 s on 16 vCPUs (Intel Xeon).", "rev-vdW-DF2 search for a saddle and its ends in our DFT code, with the learned potential PET-MAD choosing the steps, 2 runs (188 atoms): 3,622 to 33,536 s each on 16 vCPUs (AMD EPYC, Intel Xeon).", "rev-vdW-DF2 relaxation of a slab in our DFT code (168 atoms): 202 s on 16 vCPUs (Intel Xeon).", "a run of our DFT code that needed more memory, 2 runs (168 to 188 atoms): 312 to 334 s each on 16 vCPUs (AMD EPYC).", "rev-vdW-DF2 single point on a slab in our DFT code, with a search for lower electronic states, 2 runs (168 to 188 atoms): 739 to 890 s each on 32 vCPUs (AMD EPYC).", "r²SCAN+rVV10 single point on a slab in our DFT code, with a search for lower electronic states, 2 runs (168 to 188 atoms): 940 to 1,000 s each on 16 vCPUs (AMD EPYC, Intel Xeon).", "optB88-vdW single point on a slab in our DFT code, with a search for lower electronic states, 2 runs (168 to 188 atoms): 209 to 496 s each on 16 vCPUs (AMD EPYC, Intel Xeon).", "RPBE single point on a slab in our DFT code, with a search for lower electronic states, 2 runs (168 to 188 atoms): 353 to 431 s each on 16 vCPUs (Intel Xeon).", "rev-vdW-DF2 single point on a slab in our DFT code, with a search for lower electronic states (168 atoms): 192 s on 16 vCPUs (AMD EPYC).", "searches for saddles and their ends with a learned potential, and not DFT (188 atoms): 56 s on one shared H100.", "rev-vdW-DF2 force constants of an adsorbate by finite differences in our DFT code, 4 runs (188 atoms): 3,234 to 3,744 s each on 16 vCPUs (AMD EPYC)."]}